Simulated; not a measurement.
{"material": "Cr₃Ge on GaSb(001)", "family": "metallic compounds on III–V and II–VI semiconductors", "design": {"semiconductor": "GaSb", "face": "(001)", "contact": "Cr3Ge"}, "name": "Cr₃Ge on GaSb(001)", "semiconductor": "GaSb", "semiconductor_face": "(001)", "contact": "Cr3Ge", "contact_structure": "A15", "contact_space_group": "Pm-3n", "spin": "none, so any magnetic order is left out", "terminating_element": null, "segregated_element": null, "method": "Periodic cells of alternating semiconductor and contact, each with two interfaces and its own orientation of the contact, which takes the strain. The learned potential PET-MAD chose each cell's endings and arrangement. Our DFT code then relaxed all but the semiconductor's middle in r²SCAN (PAW, 480 eV). A barrier joins r²SCAN's Fermi level to the bulk's HSE06 band edges through the electrostatic potential in that middle, with spin–orbit coupling in the valence edge. It and the interface energy are means of the cell's two interfaces. The interface energy is against the bulk semiconductor and the strained contact, whose strain energy is the learned potential's, at the chemical potentials given, which are in the middle of any range that is left free, and against the pure element for any added atoms. That with no reservoir has each cell at the potentials that favour it least, of those that the two crystals allow. A relaxation has settled once its forces are under 0.12 eV/Å and the next step promises under 0.03 eV, or once they are under 0.35 eV/Å and two steps have gained under 0.03 eV.", "check_against_measurements": {"summary": "This method failed its comparison with measurements on such contacts. Against 47 published barriers of cleanly laid contacts on III–V crystals, nearly all pure metals and two on an antimony-covered face, it was 0.30 eV off (root mean square), and 0.19 eV too low on average. The difference between two contacts on one crystal was 0.22 eV off, which is worse than the 0.17 eV of predicting none, though the difference between two semiconductors under one metal did beat that. These compounds, the ordered alloys and interface energies are unchecked. So these values are this method's, and aren't known to be a real contact's.", "properties": {}}, "notes": ["with one cell, the barrier is that of the arrangement found, and another search could give a different one", "every interface is clean and at 0 K; the search lets the outer 3 to 4 Å of each crystal mix, which for a reactive metal can take up most or all of the contact, as that may be only 11 Å thick", "the search is short and can miss the lowest arrangement, and the barriers have no image lowering or band bending", "the k-mesh is shifted to leave out the zone's centre, so states at a band's very edge aren't sampled; a negative barrier means that the Fermi level lies in the band, and its size is rough", "VASP supplied the band edges' small steps from the k-mesh to the true extrema, and the spin–orbit shift"], "caution": "Some of these results are doubtful; see the notes after them.", "electron_barrier_eV": 0.57, "hole_barrier_eV": -0.04, "hse06_band_gap_eV": 0.54, "interface_energy_J_per_m2": 1.6, "interface_energy_with_no_reservoir_J_per_m2": 1.73, "values_are": "means over the cells", "cells_without_a_result": 0, "barrier_standard_error_eV": 0.14, "barrier_standard_error_is": "from the 0.14 eV by which such a contact's cells usually scatter", "chemical_potentials_against_the_elements_eV": {"Ga": -0.23, "Sb": -0.23, "Cr": -0.07, "Ge": -0.22}, "cells": [{"contact_face": "(100)", "contact_strains_percent": [-4.6, -4.6], "area_angstrom2": 37.6, "formula": "Cr34Ga16Ge12Sb18", "electron_barrier_eV": 0.57, "hole_barrier_eV": -0.04, "interface_energy_J_per_m2": 1.6, "k_mesh": [4, 4, 1], "largest_force_eV_per_angstrom": 0.059, "relaxation_settled": true, "thickest_mixed_layer_angstrom": 0.0, "contact_atoms": 46, "contact_atoms_over_3.6_angstrom_from_the_semiconductors": 38, "structure_from_the_learned_potential": {"lattice_angstrom": [[4.336, 4.336, 0.0], [-4.336, 4.336, 0.0], [2.154, -2.17, 40.751]], "species": ["Ge", "Ge", "Cr", "Cr", "Cr", "Cr", "Cr", "Cr", "Cr", "Cr", "Cr", "Cr", "Ge", "Ge", "Sb", "Sb", "Ga", "Ga", "Sb", "Sb", "Ga", "Ga", "Sb", "Sb", "Ga", "Ga", "Sb", "Sb", "Ga", "Ga", "Sb", "Sb", "Ga", "Ga", "Sb", "Sb", "Ga", "Ga", "Sb", "Sb", "Ga", "Ga", "Sb", "Sb", "Ga", "Ga", "Sb", "Sb", "Ge", "Ge", "Cr", "Cr", "Cr", "Cr", "Cr", "Cr", "Cr", "Cr", "Cr", "Cr", "Ge", "Ge", "Cr", "Cr", "Ge", "Ge", "Cr", "Cr", "Cr", "Cr", "Cr", "Cr", "Ge", "Ge", "Cr", "Cr", "Cr", "Cr", "Cr", "Cr"], "cartesian_positions_angstrom": [[0.011, 2.162, -17.72], [0.011, 6.498, -17.72], [3.217, 4.329, -17.642], [-1.119, 4.329, -17.642], [1.137, 4.33, -17.641], [-3.199, 4.33, -17.641], [-2.157, 2.163, -16.402], [-2.157, 6.499, -16.402], [0.01, 7.564, -15.486], [0.01, 3.228, -15.486], [0.01, 5.428, -15.484], [0.01, 1.092, -15.484], [2.177, 4.329, -15.156], [-2.159, 4.329, -15.156], [-0.003, 6.506, -13.066], [-0.003, 2.17, -13.066], [2.165, 6.506, -11.516], [2.165, 2.17, -11.515], [2.171, 4.338, -9.975], [-2.165, 4.338, -9.975], [4.338, 4.338, -8.443], [0.002, 4.339, -8.442], [0.0, 2.169, -6.902], [0.0, 6.506, -6.902], [-2.168, 2.168, -5.366], [2.168, 2.168, -5.366], [-2.168, 4.336, -3.833], [2.168, 4.336, -3.833], [0.0, 0.0, -2.3], [0.0, 4.336, -2.3], [0.0, 2.168, -0.766], [0.0, 6.504, -0.766], [-2.168, 2.168, 0.766], [2.168, 2.168, 0.766], [-2.168, 4.336, 2.3], [2.168, 4.336, 2.3], [0.0, 0.0, 3.833], [0.0, 4.336, 3.833], [0.0, 2.168, 5.366], [0.0, 6.504, 5.366], [-2.168, 2.166, 6.908], [2.168, 2.166, 6.908], [-2.171, 4.333, 8.441], [2.165, 4.333, 8.441], [4.333, 4.334, 9.983], [-0.003, 4.334, 9.983], [-0.001, 6.501, 11.527], [-0.001, 2.165, 11.527], [2.164, 4.326, 13.615], [-2.172, 4.326, 13.615], [-1.075, 6.496, 13.946], [-1.075, 2.16, 13.946], [1.069, 6.494, 13.948], [1.068, 2.158, 13.948], [-0.002, 4.329, 14.862], [-0.002, 8.665, 14.862], [2.164, 5.367, 16.101], [-2.172, 5.367, 16.101], [-2.172, 3.291, 16.103], [2.164, 3.291, 16.103], [-0.004, 2.161, 16.179], [-0.004, 6.497, 16.18], [-0.004, 4.327, 17.255], [-0.004, 8.663, 17.255], [2.164, 4.329, 18.437], [-2.172, 4.329, 18.437], [1.068, 2.16, 18.457], [1.068, 6.496, 18.457], [-1.077, 6.496, 18.456], [-1.077, 2.16, 18.456], [-0.003, 4.328, 19.605], [-0.003, 8.664, 19.605], [-0.004, 2.161, 20.774], [-0.004, 6.497, 20.774], [2.164, 3.257, 20.756], [-2.172, 3.257, 20.756], [2.164, 5.401, 20.756], [-2.173, 5.401, 20.756], [-0.003, 4.327, 21.954], [-0.003, 8.663, 21.954]]}, "structure_relaxed_in_r2scan": {"lattice_angstrom": [[4.336, 4.336, 0.0], [-4.336, 4.336, 0.0], [2.158, -2.168, 40.732]], "species": ["Ge", "Ge", "Cr", "Cr", "Cr", "Cr", "Cr", "Cr", "Cr", "Cr", "Cr", "Cr", "Ge", "Ge", "Sb", "Sb", "Ga", "Ga", "Sb", "Sb", "Ga", "Ga", "Sb", "Sb", "Ga", "Ga", "Sb", "Sb", "Ga", "Ga", "Sb", "Sb", "Ga", "Ga", "Sb", "Sb", "Ga", "Ga", "Sb", "Sb", "Ga", "Ga", "Sb", "Sb", "Ga", "Ga", "Sb", "Sb", "Ge", "Ge", "Cr", "Cr", "Cr", "Cr", "Cr", "Cr", "Cr", "Cr", "Cr", "Cr", "Ge", "Ge", "Cr", "Cr", "Ge", "Ge", "Cr", "Cr", "Cr", "Cr", "Cr", "Cr", "Ge", "Ge", "Cr", "Cr", "Cr", "Cr", "Cr", "Cr"], "cartesian_positions_angstrom": [[0.005, 2.161, -17.643], [0.005, 6.497, -17.643], [3.216, 4.33, -17.613], [-1.12, 4.33, -17.613], [1.13, 4.33, -17.613], [-3.206, 4.33, -17.613], [-2.163, 2.163, -16.345], [-2.163, 6.499, -16.345], [0.005, 7.642, -15.406], [0.005, 3.306, -15.406], [0.005, 5.356, -15.402], [0.005, 1.02, -15.402], [2.173, 4.33, -15.13], [-2.163, 4.33, -15.13], [0.001, 6.503, -13.023], [0.001, 2.167, -13.023], [2.169, 6.504, -11.514], [2.169, 2.168, -11.514], [2.17, 4.336, -9.968], [-2.166, 4.336, -9.968], [4.338, 4.336, -8.434], [0.002, 4.336, -8.434], [0.0, 2.168, -6.899], [0.0, 6.504, -6.899], [-2.168, 2.168, -5.366], [2.168, 2.168, -5.366], [-2.168, 4.336, -3.833], [2.168, 4.336, -3.833], [0.0, 0.0, -2.3], [0.0, 4.336, -2.3], [0.0, 2.168, -0.766], [0.0, 6.504, -0.766], [-2.168, 2.168, 0.766], [2.168, 2.168, 0.766], [-2.168, 4.336, 2.3], [2.168, 4.336, 2.3], [0.0, 0.0, 3.833], [0.0, 4.336, 3.833], [0.0, 2.168, 5.366], [0.0, 6.504, 5.366], [-2.168, 2.166, 6.901], [2.168, 2.166, 6.901], [-2.168, 4.334, 8.435], [2.168, 4.334, 8.435], [4.336, 4.333, 9.981], [0.0, 4.333, 9.981], [-0.001, 6.501, 11.491], [-0.001, 2.165, 11.491], [2.163, 4.33, 13.599], [-2.173, 4.33, 13.599], [-1.147, 6.499, 13.87], [-1.147, 2.163, 13.87], [1.14, 6.498, 13.877], [1.139, 2.162, 13.877], [-0.004, 4.33, 14.817], [-0.004, 8.666, 14.817], [2.162, 5.373, 16.084], [-2.174, 5.373, 16.084], [-2.174, 3.288, 16.084], [2.162, 3.288, 16.084], [-0.006, 2.162, 16.113], [-0.006, 6.498, 16.113], [-0.005, 4.33, 17.215], [-0.005, 8.666, 17.215], [2.163, 4.33, 18.425], [-2.173, 4.33, 18.425], [1.059, 2.162, 18.438], [1.059, 6.498, 18.438], [-1.07, 6.498, 18.438], [-1.07, 2.162, 18.438], [-0.005, 4.33, 19.603], [-0.005, 8.666, 19.603], [-0.005, 2.162, 20.781], [-0.005, 6.498, 20.781], [2.163, 3.266, 20.767], [-2.173, 3.266, 20.767], [2.163, 5.394, 20.767], [-2.173, 5.394, 20.767], [-0.005, 4.33, 21.99], [-0.005, 8.666, 21.99]]}}], "notes_on_the_results": {"notes": ["in cell 1 the two interfaces together are rich in the semiconductor's anions, as the search could choose among a face's endings and add atoms; a real contact with fewer to draw on could have another barrier", "the search could add or remove atoms at the chemical potentials given, as if from a reservoir, and the interface energy includes what that gained; had the two crystals been their only source, with pure elements left over, the same cells would give 1.73 J/m², or less if those elements reacted in turn", "the calculated gap is 0.2 to 0.4 eV narrower than the measured one"]}, "run_times": ["structure search with the learned potential PET-MAD (80 atoms): 730 s on 16 vCPUs (AMD EPYC).", "r²SCAN relaxation in our DFT code (80 atoms): 61 s on 16 vCPUs (AMD EPYC).", "r²SCAN single point in our DFT code (80 atoms): 468 s on 16 vCPUs (Intel Xeon)."]}